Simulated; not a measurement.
{"formula": "MnFeCoAl", "space_group": "F-43m", "property": "relaxed structure and formation energy", "method": {"name": "r²SCAN", "program": "dft", "known_error": "On magnetic metals in our tests, it missed measured formation enthalpies by 0.08 eV per atom and volumes by 2% on average. Its competing phases and elements may have used any of our builds. Put on one zero, their energies agreed within 0.13 meV per atom in nine of ten, but about one magnetic run in fifty ended in another state."}, "notes": ["A learned potential took the relaxation's first steps, and DFT finished it. No distortion of lower symmetry was looked for, except any that an order of spins or orbitals brings, so the crystal may be unstable against one.", "The hull is built from a list of measured and predicted phases of these elements, in the same method. Most of those were relaxed by a learned potential and then loosely by DFT, which in a few left the potential's cell as it was.", "In our tests the cohesive energies of 22 transition metals missed by 0.4 eV per atom on average, and a compound carries its elements' errors in proportion.", "The states at the Fermi level are averaged over about 0.1 eV.", "Our list of phases has no other structure of this formula, so none was compared.", "The relaxed crystal is itself among the listed phases, one from the Materials Project.", "r²SCAN puts the magnetic metals Cr, Fe and Co too low in energy beside many of their compounds, so one that has been made can seem unstable, most of all where that element is among its competing phases. In our tests, the formation energies of CoSb, Co₂P, Zr₂Co, HfCo₂, FeGe, FeSi and Cr₃Si lay about 0.1 to 0.2 eV per atom above measured ones, but those of Pt's alloys with Cr or Fe (CrPt₃, FePt, FePt₃ and Fe₃Pt) lay about as far below.", "r²SCAN can give a metal moments that are too large, or that the real one lacks, and can choose the wrong order."], "structure": {"cell": {"a": 5.758}, "sites": [["Mn", "4a", 0, 0, 0], ["Fe", "4c", 0.25, 0.25, 0.25], ["Co", "4d", 0.75, 0.75, 0.75], ["Al", "4b", 0.5, 0.5, 0.5]], "relaxed_in": "r²SCAN", "before_relaxation": {"source": "a calculated one from the Materials Project", "space_group": "F-43m", "cell": {"a": 5.691}, "sites": [["Mn", "4a", 0, 0, 0], ["Fe", "4c", 0.25, 0.25, 0.25], ["Co", "4d", 0.75, 0.75, 0.75], ["Al", "4b", 0.5, 0.5, 0.5]]}}, "values": {"formation_energy_eV_per_atom": -0.171, "energy_above_hull_meV_per_atom": 135, "cohesive_energy_eV_per_atom": 4.22, "band_gap_eV": 0.0, "states_at_fermi_level_per_eV_per_atom": 0.59, "unenhanced_sommerfeld_coefficient_mJ_per_K2_per_mol_of_atoms": 1.4, "density_g_per_cm3": 6.84, "volume_Å3_per_atom": 11.93, "magnetic_order": "ferrimagnetic", "kind_of_order_is_decided_in_this_method": true, "net_moment_μB_per_formula_unit": 2.98, "dimensions_of_bonding": 3, "is_polar": false, "nearest_neighbours_Å": {"Fe–Al": 2.49, "Mn–Co": 2.49, "Mn–Fe": 2.49}, "neighbours": {"Mn": "4 Fe at 2.49 Å, 4 Co at 2.49 Å and 6 Al at 2.88 Å", "Fe": "4 Mn at 2.49 Å, 4 Al at 2.49 Å and 6 Co at 2.88 Å", "Co": "4 Mn at 2.49 Å, 4 Al at 2.49 Å and 6 Fe at 2.88 Å", "Al": "4 Fe at 2.49 Å, 4 Co at 2.49 Å and 6 Mn at 2.88 Å"}, "lowest_mixture_of_other_formulas": [{"formula": "Fe3Al", "space_group": "R-3m", "share_of_atoms": 0.333, "formation_energy_eV_per_atom": -0.188, "structure_is_from": "our own calculations"}, {"formula": "CoAl", "space_group": "Pm-3m", "share_of_atoms": 0.25, "formation_energy_eV_per_atom": -0.537, "structure_is_from": "the Materials Project"}, {"formula": "Mn2Co", "space_group": "I4/mmm", "share_of_atoms": 0.25, "formation_energy_eV_per_atom": -0.227, "structure_is_from": "our own calculations"}, {"formula": "Mn2CoAl", "space_group": "Fm-3m", "share_of_atoms": 0.167, "formation_energy_eV_per_atom": -0.318, "structure_is_from": "our own calculations"}], "energy_above_that_mixture_meV_per_atom": 135}, "measured": ["Measured: saturation moment per atom 0.775 μB (5 K, SQUID magnetometry)."], "notes_on_the_results": {"notes": ["The formation energy is relative to antiferromagnetic δ-Mn (lower in r²SCAN than its usual form), ferromagnetic bcc Fe, ferromagnetic fcc Co (lower in r²SCAN than its usual form) and fcc Al."]}, "run_times": {"relaxation_and_ground_state": ["The learned potential PET-OMat, first guess at the structure, which DFT may not use (4 atoms): 10 s on 4 vCPUs (AMD EPYC).", "r²SCAN single point, 11 runs: from 4 s (4 atoms, 6×6×6 k-mesh, spin-polarised) to 17 s (8 atoms, 512 k-points, spin-polarised, light settings) on 4 vCPUs (AMD EPYC), summing to 2.1 min.", "r²SCAN relaxation (4 atoms, 1,024 k-points, spin-polarised, 9 steps): 87 s on 4 vCPUs (AMD EPYC).", "r²SCAN relaxation (4 atoms, 16×16×16 k-mesh, spin-polarised, 4 steps): 47 s on 16 vCPUs (AMD EPYC).", "r²SCAN single point (4 atoms, 1,024 k-points, spin-polarised, light settings): 11 s on 4 vCPUs (AMD EPYC).", "r²SCAN relaxation (4 atoms, 9×9×9 k-mesh, spin-polarised, 5 steps): 7 s on 4 vCPUs (AMD EPYC).", "r²SCAN relaxation, 4 runs (spin-polarised): from 10 s (4 atoms, 16×16×16 k-mesh, 5 steps) to 15 s (8 atoms, 392 k-points, 6 steps) on 16 vCPUs (AMD EPYC), summing to 51 s.", "r²SCAN single point with band energies, 2 runs (4 atoms, 16×16×16 k-mesh, spin-polarised): 16 s (bands at 5 k-points) and 19 s (bands at 145 k-points) on 4 vCPUs (AMD EPYC).", "Together these used 45 vCPU-minutes."]}}